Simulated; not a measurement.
{"formula": "Y7Ni3", "space_group": "P6_3mc", "property": "magnetic moments under pressure", "method": {"name": "r²SCAN, from cells of slightly less and more volume with the shape and atoms relaxed, at 0 K", "program": "dft", "known_error": "In our tests of r²SCAN on three strongly magnetic metals, the net moment's fall with pressure was within 12% of the measured one in two of them, but three times too small in YFe₂, and in 29 crystals whose d ln m/d ln V was 1 or more, another meta-GGA found no magnetic order in half, and typically differed by a factor of two in the rest."}, "notes": ["The remaining notes are on the crystal's structure and ground state.", "r²SCAN can give a metal moments that are too large, or that the real one lacks, and can choose the wrong order."], "caution": "Some of these results are doubtful; see the notes after them.", "values": {"log_moment_slope_with_log_volume": null, "hydrostatic_bulk_modulus_GPa": 54.9}, "structure": {"cell": {"a": 9.691, "c": 6.235}, "sites": [["Y", "2b", "1/3", "2/3", 0], ["Y", "6c", 0.1263, 0.8737, 0.1882], ["Y", "6c", 0.4592, 0.5408, 0.5233], ["Ni", "6c", 0.1898, 0.8102, 0.7747]], "relaxed_in": "r²SCAN", "starting_structure": "a calculated one from the Alexandria database"}, "ground_state": {"method": "r²SCAN", "program": "dft", "energy_above_hull_meV_per_atom": 27, "magnetic_order": "ferromagnetic"}, "notes_on_the_results": {"notes": ["With 2% less and more volume (steps of 0.02 in ln V), and the shape and atoms relaxed, in the same magnetic order, the pressure changes by +1.14 and −1.06 GPa, which is a bulk modulus of 54.9 GPa. Each 1% of volume changes a by 0.30% and c by 0.40%.", "The integral of the spin density's size, which is 0.28 μB per atom, changes by −0.67% when squeezed and by +0.03% when stretched. Those make no single slope, as where the spin state changes. The squeezed side alone gives a d ln m/d ln V of 0.34 and the stretched side 0.01, and neither counts as a result."]}, "run_times": {"this_property": ["r²SCAN relaxation in a fixed cell, 5 runs (20 atoms, 200 k-points, spin-polarised): from 81 s (2 steps) to 8.8 min (4 steps) on 16 vCPUs, summing to 20 min."]}}